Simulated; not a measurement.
{"formula": "SrPbO3", "space_group": "Pnma", "property": "orbital make-up of the electronic states", "method": {"name": "r²SCAN, with Löwdin's projections of the states", "program": "our DFT code", "known_error": "In our tests on 61 crystals, our DFT code and VASP agreed within 0.05 eV on a centre and 1 point on a share nine times in ten, but another choice of orbitals often changes a share by 10 to 60% of itself, and typically moves a centre by 0.1 eV, or by 0.3 for an early metal's d and 0.7 for a metal's p."}, "notes": ["Our DFT code projects the states on free atoms' orbitals, made orthogonal by Löwdin's method, and our own script averages over energy, so counts and shares are approximate.", "A shell's centre is the mean energy of the middle 80% of its filled states, over all its element's atoms, and its marks are the means around their 10% and 90% points. Its count includes its share of the bonds, so a formally empty shell has one too.", "What a shell has below the lowest energy that is counted, as in the 2s bands of N, O and F, is left out, so its count can be short.", "Energies are from the valence-band top, and states are counted down to −12 eV, or −17 for Pb 6s. A shell may have gaps between its marks, so its centre is a mean and needn't be a level. Weight in a distant band can pull a mark far out, and the centre too.", "The shares of the highest filled and the lowest empty state are means over any states that are degenerate with them. Those within 0.3 eV can differ, since a flatter band nearby can outweigh that state.", "The rest of the states lies in shells that aren't named, such as most elements' outer s, or in no orbital, as between the atoms. Most metals' empty p shells aren't projected on, so their neighbours' counts and shares take in part of that weight.", "The empty d shell of Sr is projected on for the shares, and not for the counts.", "The d shell of Sr is wide enough to take in part of the neighbours' states, so its weight in the filled states can be too high.", "These states are calculated without spin–orbit coupling, which would split Pb 6p."], "caution": "The crystal's structure or ground state is in some doubt; see the notes after the results.", "values": {"filled_shells": {"Pb 6s": {"electrons_per_atom": 0.9, "centre_eV": -6.67, "lower_mark_eV": -8.9, "upper_mark_eV": -4.3}, "Pb 6p": {"electrons_per_atom": 0.9, "centre_eV": -2.89, "lower_mark_eV": -4.5, "upper_mark_eV": -1.6}, "O 2p": {"electrons_per_atom": 5.1, "centre_eV": -1.35, "lower_mark_eV": -4.0, "upper_mark_eV": -0.4}}, "shares_within_0.3_eV_of_the_valence_band_top_percent": {"O 2p": 94, "Sr 4d": 1, "the rest": 4}, "shares_within_0.3_eV_of_the_conduction_band_bottom_percent": {"O 2p": 60, "Pb 6s": 23, "Sr 4d": 1, "Pb 6p": 1, "the rest": 16}, "shares_of_the_highest_filled_state_percent": {"O 2p": 94, "the rest": 6}, "shares_of_the_lowest_empty_state_percent": {"O 2p": 63, "Pb 6s": 18, "the rest": 19}}, "structure": {"cell": {"a": 6.013, "b": 8.355, "c": 5.876}, "sites": [["Sr", "4c", 0.0491, 0.25, 0.4875], ["Pb", "4a", 0, 0, 0], ["O", "4c", 0.4639, 0.25, 0.597], ["O", "8d", 0.2045, 0.5511, 0.7016]], "relaxed_in": "r²SCAN", "starting_structure": "a measured one from the Crystallography Open Database"}, "ground_state": {"method": "r²SCAN", "program": "our DFT code", "energy_above_hull_meV_per_atom": 0, "magnetic_order": "none"}, "notes_on_the_results": {"notes": ["The remaining notes are on the crystal's structure and ground state.", "Learned potentials relaxed some other structures of this formula and put them higher, and DFT didn't calculate them, so one may still be lower.", "At its size, the gap in r²SCAN is typically 20 to 40% too narrow, by our tests, and can be under half the real one."]}, "run_times": {"this_property": ["Our DFT code, r²SCAN single point with density of states, 2 runs (20 atoms, 60 k-points, 630-point k-mesh for the density of states): 25 s each on 16 vCPUs (AMD EPYC).", "Of these, the runs added for the analysis of the shells (methods run: r²SCAN) used 6.7 vCPU-minutes.", "Of these, the runs added for the analysis of the band edges (methods run: r²SCAN) used 6.7 vCPU-minutes.", "A calculation may also rest on runs that weren't added for it."]}}